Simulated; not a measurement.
{"formula": "Sr2Ru5B4", "space_group": "Fmmm", "property": "electric field gradients and quadrupole couplings", "method": {"name": "r²SCAN", "program": "dft", "known_error": "In our tests on 74 crystals, none a known magnet or with a U, 83 quadrupole couplings lay typically 10% from the measured ones, but small ones can be far off, and in four salts with nearly degenerate d orbitals Fe's Mössbauer splittings were mostly 1.6 to 3 times too large."}, "notes": ["The gradients are for atoms at rest. Vzz is the tensor's principal value of largest size. A coupling is the size of eQVzz/h, for the isotope's tabulated quadrupole moment Q (Stone, IAEA, INDC(NDS)-0833, 2021). A site's number counts its element's sites in the structure's order.", "The gradients are those of the magnetic state, whose order, uneven filling of the orbitals or slight distortion can give a site a gradient or an asymmetry that the structure's symmetry forbids. Where it makes a site's atoms differ, the largest is given. An NQR line leaves out the hyperfine field of that order, which would split it.", "The remaining notes are on the crystal's structure and ground state.", "r²SCAN can give a metal moments that are too large, or that the real one lacks, and can choose the wrong order."], "caution": "Some of these results are doubtful; see the notes after them.", "structure": {"cell": {"a": 5.543, "b": 10.185, "c": 11.284}, "sites": [["Sr", "8i", 0, 0, 0.3543], ["Ru", "4a", 0, 0, 0], ["Ru", "8e", 0.25, 0.25, 0], ["Ru", "8f", 0.25, 0.25, 0.25], ["B", "16m", 0, 0.1662, 0.1306]], "relaxed_in": "r²SCAN", "starting_structure": "a calculated one from the Alexandria database"}, "values": {"sites": {"Sr": {"Vzz_1e21_V_per_m2": -8.58, "asymmetry": 0.83, "isotope": "87Sr", "quadrupole_coupling_size_MHz": 63.3, "highest_NQR_line_MHz": 9.94}, "Ru1": {"Vzz_1e21_V_per_m2": -5.49, "asymmetry": 0.83, "isotope": "101Ru", "quadrupole_coupling_size_MHz": 61.0, "highest_NQR_line_MHz": 16.6}, "Ru2": {"Vzz_1e21_V_per_m2": 12.4, "asymmetry": 0.41, "isotope": "101Ru", "quadrupole_coupling_size_MHz": 138, "highest_NQR_line_MHz": 40.1}, "Ru3": {"Vzz_1e21_V_per_m2": 13.6, "asymmetry": 0.45, "isotope": "101Ru", "quadrupole_coupling_size_MHz": 151, "highest_NQR_line_MHz": 43.8}, "B": {"Vzz_1e21_V_per_m2": 0.88, "asymmetry": 0.33, "Vzz_axis": "at 83° to its shortest bond (to Ru)", "isotope": "11B", "quadrupole_coupling_size_MHz": 0.861, "highest_NQR_line_MHz": 0.438}}}, "ground_state": {"method": "r²SCAN", "program": "dft", "energy_above_hull_meV_per_atom": 94, "magnetic_order": "antiferromagnetic"}, "notes_on_the_results": {"notes": ["By Löwdin's projections, B's p orbital along the axis of Vzz holds 0.76 electrons, and the two across it 0.84 each on average. These counts move charge from anions to cations, so they compare only between sites with like neighbours, and to about 0.03 electron. In our tests an imbalance of under 0.2 electron followed the gradient poorly.", "At Sr, Ru1, Ru2 and Ru3, a coarser mesh of k-points may change the gradient by up to a quarter, or by 0.04 × 10²¹ V/m² where it is small.", "Where the asymmetry is near 1, Vzz's sign and axis say little.", "The remaining notes are on the crystal's structure and ground state.", "The ground state leaves out spin–orbit coupling, which is strong on Ru, and can change or remove the moments, and with them the order and any gap."]}, "run_times": {"this_property": ["r²SCAN single point with electric field gradients, 2 runs (22 atoms, spin-polarised): 76 s (320 k-points) and 2.3 min (800 k-points) on 16 vCPUs (AMD EPYC).", "r²SCAN single point (22 atoms, 320 k-points, spin-polarised): 2.9 min on 16 vCPUs (Intel Xeon).", "Together these used 1.7 vCPU-hours."]}}